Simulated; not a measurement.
{"material": "amorphous Si₇₀K₃₀ oxide", "family": "silicate glasses and oxynitrides", "design": {"base": "Si", "second": "K", "second_percent": 30, "third": null, "third_percent": 0, "fourth": null, "fourth_percent": 0, "nitrogen": 0}, "nominal_atomic_percent": {"K": 11.76, "O": 60.78, "Si": 27.45}, "method": "One cell of this glass, which learned potentials quenched from the melt and DFT then relaxed. One cell's values scatter about the glass's. Springs kept the hot anions from pairing. So fast a quench leaves more disorder than a real glass has, and the composition may really crystallise or unmix. VASP then calculated the cells in r²SCAN+rVV10 at one k-point, without spin. A cell counts as relaxed if no force is over 0.15 eV/Å. A learned potential proposes how the ions follow a strain or a field, and directions in which it slides are pinned. That can leave one cell's modulus a fifth too high. The moduli are Voigt's averages, an upper bound. Neighbours are counted within 1.32 times the cation's usual distance to its three nearest anions, and their means are over the cations. The mean bond length averages each kind of bond's median. The formation energy is from the elements' crystals and molecules, whose runs had their own cutoff and k-meshes, with no correction. The electrons' responses are plain r²SCAN's. The spectrum is of independent electrons on a finer mesh, with the empty bands raised by HSE06's shift. Tauc's line is fitted where α is 30,000 to 200,000 per cm, and no gap is given where it ends well below the cells' lowest transitions. The index is at 633 nm, from ε∞ in a finite field, with that spectrum's dispersion.", "check_against_measurements": {"summary": "Against measurements on dense films and bulk glasses of oxides and oxynitrides, this method's mean error, and its root-mean-square error in a change, were: density 1% low and 5% (45 cases); Young's modulus 18% low and 21% (29 cases); index 1% high and 3% (34 cases); dielectric constant κ 3% low and 37% (76 cases); Tauc gap 13% low and 23% (31 cases, and 1 with no value). Over amorphous materials of all sorts, they were 1% high and 2% for 50 bond lengths, and 1% high and 13% for 53 coordination numbers. No formation energy or thermal conductivity was compared.", "properties": {"density": {"bar": "met", "least_change_taken_as_resolved": "12%"}, "Young's modulus": {"bar": "missed, with an error in a change of 21% (23% among films), against a bar of 11% and 64% for predicting no change", "least_change_taken_as_resolved": "26%"}, "refractive index": {"bar": "missed, with an error in a change of 4.1% among films, against a bar of 3.5% and 19% for predicting no change", "least_change_taken_as_resolved": "7%"}, "dielectric constant κ": {"bar": "missed, with an error in a change of 37% (45% among films), against a bar of 15% and 90% for predicting no change", "least_change_taken_as_resolved": "57%"}, "Tauc gap": {"bar": "missed, with an error in a change of 23%, against a bar of 9% and 39% for predicting no change", "least_change_taken_as_resolved": "26%"}, "mean bond length": {"bar": "missed, with an error in a change of 2.7% among films, against a bar of 2% and 22% for predicting no change", "least_change_taken_as_resolved": "4%"}, "mean coordination number": {"bar": "missed, with an error in a change of 13% (15% among films), against a bar of 10% and 69% for predicting no change", "least_change_taken_as_resolved": "17%"}}}, "atoms_in_the_cell": {"K": 12, "O": 62, "Si": 28}, "density_g_per_cm3": 2.292, "youngs_modulus_gpa": 49.152, "mean_coordination": 4.875, "mean_bond_length_angstrom": 2.15, "formation_energy_ev_per_atom": -2.854, "static_dielectric_constant": 5.494, "refractive_index": 1.477, "tauc_gap_ev": 6.123, "bulk_modulus_gpa": 24.884, "shear_modulus_gpa": 20.991, "electronic_dielectric_constant": 2.156, "hse06_gap_between_levels_at_gamma_ev": 5.324, "failures": [], "structure_from_the_learned_potential": {"cubic_cell_side_angstrom": 11.827, "positions_angstrom": {"K": [[8.307, 6.241, 8.139], [7.98, 9.191, 5.382], [2.318, 5.432, 6.18], [8.427, 1.814, 7.614], [3.678, 0.343, 7.098], [1.302, 11.138, 1.662], [11.384, 4.606, 9.264], [0.252, 5.333, 1.57], [11.556, 9.898, 6.686], [6.225, 5.301, 5.331], [10.866, 8.039, 11.622], [2.907, 8.902, 11.573]], "O": [[0.532, 10.259, 11.136], [0.713, 0.746, 6.601], [0.348, 3.266, 5.857], [11.731, 1.827, 1.542], [4.597, 5.12, 8.206], [9.967, 6.506, 3.302], [9.561, 2.953, 5.3], [5.735, 9.385, 10.442], [10.371, 8.046, 5.472], [11.318, 3.694, 3.49], [10.489, 3.344, 11.61], [6.097, 7.693, 6.591], [4.015, 7.648, 8.354], [2.975, 2.711, 2.506], [0.974, 2.307, 11.122], [6.11, 1.921, 11.015], [10.936, 2.237, 8.293], [3.461, 1.827, 10.661], [8.441, 4.405, 3.735], [7.139, 2.573, 2.769], [6.101, 6.89, 9.685], [9.282, 5.382, 10.445], [3.694, 8.918, 6.189], [7.912, 3.345, 11.737], [4.737, 9.856, 3.977], [7.469, 1.623, 4.874], [5.819, 4.231, 10.185], [9.905, 10.321, 10.101], [9.158, 9.921, 7.551], [2.306, 4.11, 9.819], [0.342, 8.659, 2.077], [6.911, 4.007, 7.622], [4.078, 5.001, 2.79], [2.476, 2.063, 5.085], [2.449, 7.069, 2.249], [4.026, 10.524, 1.457], [9.362, 5.108, 1.269], [7.106, 7.725, 0.186], [2.749, 4.555, 0.571], [4.991, 2.371, 8.591], [3.666, 6.244, 10.527], [4.15, 7.218, 4.201], [4.919, 2.188, 4.273], [6.386, 5.174, 0.54], [3.348, 0.228, 3.484], [5.92, 0.101, 3.048], [5.034, 3.218, 0.923], [7.423, 11.023, 9.221], [5.332, 9.944, 7.897], [0.615, 6.877, 4.126], [2.2, 8.986, 4.042], [5.049, 7.189, 1.68], [9.545, 1.852, 3.003], [4.906, 11.799, 9.596], [8.12, 8.543, 9.678], [1.047, 6.124, 11.05], [7.461, 6.54, 2.522], [10.82, 5.422, 5.543], [10.792, 0.649, 11.188], [0.055, 11.6, 8.888], [0.157, 1.251, 4.062], [1.76, 1.815, 8.642]], "Si": [[3.422, 1.808, 3.776], [9.156, 4.354, 11.624], [5.881, 10.552, 9.312], [3.938, 6.614, 2.685], [0.274, 1.218, 8.17], [6.283, 3.567, 11.647], [2.385, 5.315, 10.964], [8.445, 2.703, 3.923], [4.935, 1.543, 10.039], [3.718, 8.774, 4.586], [6.499, 6.592, 1.189], [11.359, 2.018, 11.777], [2.147, 2.511, 10.057], [5.694, 3.891, 8.602], [0.901, 1.803, 5.401], [10.855, 3.881, 5.085], [8.716, 9.979, 9.042], [6.317, 1.54, 3.676], [1.305, 7.975, 3.078], [8.782, 5.589, 2.686], [4.615, 6.405, 9.227], [3.771, 3.855, 1.624], [4.908, 8.483, 7.239], [11.111, 2.136, 2.982], [6.785, 8.124, 10.491], [11.304, 11.126, 10.373], [4.53, 11.042, 2.825], [10.852, 6.834, 4.637]]}}, "structure_relaxed_by_dft": {"cubic_cell_side_angstrom": 11.765, "positions_angstrom": {"K": [[8.318, 6.305, 7.965], [7.981, 9.234, 5.315], [2.569, 4.242, 6.863], [8.386, 1.666, 7.499], [3.717, 0.155, 6.953], [1.234, 11.08, 1.725], [11.231, 4.634, 9.145], [0.251, 5.344, 1.582], [11.548, 9.752, 6.756], [6.148, 5.309, 5.273], [10.712, 7.995, 11.634], [2.85, 8.843, 11.47]], "O": [[0.544, 10.198, 11.16], [0.667, 0.649, 6.553], [0.302, 3.159, 5.852], [11.703, 1.884, 1.499], [4.675, 5.112, 8.144], [9.855, 6.516, 3.37], [9.492, 2.864, 5.257], [5.74, 9.334, 10.403], [10.233, 7.937, 5.631], [11.26, 3.677, 3.49], [10.435, 3.39, 11.523], [6.146, 7.66, 6.53], [4.072, 7.66, 8.305], [2.891, 2.74, 2.497], [0.939, 2.317, 10.967], [6.077, 1.899, 10.957], [10.858, 2.189, 8.265], [3.429, 1.831, 10.564], [8.385, 4.386, 3.761], [7.078, 2.616, 2.713], [6.136, 6.841, 9.645], [9.188, 5.447, 10.423], [3.768, 8.976, 6.146], [7.878, 3.342, 11.704], [4.71, 9.854, 3.889], [7.398, 1.57, 4.781], [5.803, 4.206, 10.148], [9.901, 10.261, 10.056], [9.116, 10.05, 7.492], [2.305, 4.125, 9.695], [0.271, 8.641, 2.125], [6.992, 3.967, 7.599], [4.058, 5.005, 2.753], [2.435, 2.003, 5.074], [2.386, 7.047, 2.277], [3.947, 10.469, 1.36], [9.304, 5.119, 1.304], [7.132, 7.686, 0.193], [2.723, 4.536, 0.524], [4.983, 2.385, 8.511], [3.66, 6.228, 10.435], [4.184, 7.24, 4.149], [4.857, 2.195, 4.226], [6.322, 5.152, 0.553], [3.282, 0.233, 3.406], [5.834, 0.158, 2.894], [4.989, 3.178, 0.933], [7.419, 11.036, 9.266], [5.435, 9.91, 7.843], [0.546, 6.88, 4.166], [2.176, 8.967, 4.058], [4.974, 7.189, 1.6], [9.477, 1.857, 2.924], [4.869, 11.738, 9.518], [8.112, 8.535, 9.58], [1.021, 6.113, 10.959], [7.36, 6.509, 2.55], [10.707, 5.347, 5.573], [10.719, 0.659, 11.151], [0.156, 11.546, 8.912], [0.136, 1.195, 3.989], [1.77, 1.877, 8.484]], "Si": [[3.361, 1.803, 3.731], [9.093, 4.389, 11.584], [5.889, 10.516, 9.289], [3.898, 6.618, 2.661], [0.275, 1.189, 8.114], [6.249, 3.539, 11.613], [2.368, 5.317, 10.87], [8.38, 2.682, 3.882], [4.911, 1.542, 9.96], [3.716, 8.771, 4.547], [6.444, 6.579, 1.185], [11.289, 2.052, 11.684], [2.135, 2.522, 9.941], [5.76, 3.877, 8.563], [0.85, 1.709, 5.352], [10.772, 3.825, 5.083], [8.699, 9.999, 8.995], [6.247, 1.559, 3.585], [1.247, 7.955, 3.12], [8.703, 5.586, 2.723], [4.647, 6.4, 9.163], [3.727, 3.855, 1.609], [4.965, 8.468, 7.176], [11.046, 2.137, 2.933], [6.809, 8.086, 10.434], [11.282, 11.075, 10.371], [4.467, 11.004, 2.718], [10.752, 6.788, 4.717]]}}, "run_times": ["melt and quench on the learned potential PET-MAD-S 1.6 (with VASP's single points, to correct its pressure), 6 runs (102 atoms): 4,562 to 8,726 s each on 4 vCPUs (AMD EPYC).", "r²SCAN+rVV10 relaxation in VASP, 6 runs (102 atoms): 651 to 1,297 s each on 16 vCPUs (AMD EPYC, Intel Xeon).", "r²SCAN response to a field in VASP, 4 runs (102 atoms): 1,361 to 2,521 s each on 16 vCPUs (AMD EPYC).", "r²SCAN+rVV10 force constants in VASP, 4 runs (102 atoms): 808 to 869 s each on 16 vCPUs (AMD EPYC).", "r²SCAN+rVV10 elastic constants in VASP, 6 runs (102 atoms): 963 to 1,626 s each on 16 vCPUs (AMD EPYC, Intel Xeon).", "HSE06 levels in VASP, 4 runs (102 atoms): 131 to 212 s each on 16 vCPUs (AMD EPYC, Intel Xeon).", "r²SCAN optical spectrum in VASP, 4 runs (102 atoms): 603 to 1,096 s each on 16 vCPUs (AMD EPYC)."]}